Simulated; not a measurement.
{"formula": "CsPbHgBr3", "space_group": "C2/m", "property": "relaxed structure and formation energy", "method": {"name": "r²SCAN+rVV10", "program": "dft", "known_error": "On layered crystals in our tests, it missed measured formation enthalpies by 0.08 eV per atom and volumes by 1.9% on average. Its competing phases and elements may have used any of our builds. Put on one zero, their energies agreed within 0.13 meV per atom in nine of ten, but about one magnetic run in fifty ended in another state."}, "notes": ["The values with spin–orbit coupling rest on a further run, with no atom moved. All the others leave it out. In our tests on four compounds of Pb, formation energies lay 0.12 eV per atom below measured enthalpies on average without the coupling, and 0.03 below with it.", "The hull is built from a list of measured and predicted phases of these elements, in the same method. Most of those were relaxed by a learned potential and then loosely by DFT, which in a few left the potential's cell as it was.", "Without spin–orbit coupling, which lowers free atoms of Tl, Pb, Bi and Po, the cohesive energy is too high.", "A label such as Br1 counts that element's sites, in the structure's order.", "The formation energy is relative to bcc Cs, fcc Pb, solid Hg and solid Br₂.", "Our list of phases has no other structure of this formula, so none was compared.", "Without spin–orbit coupling, the gap in r²SCAN+rVV10 of a halide of Tl or Pb is typically about 10% too narrow.", "With spin–orbit coupling a gap in r²SCAN+rVV10 is usually too narrow, so it needn't be nearer the real one than the gap without."], "values": {"formation_energy_eV_per_atom": -1.145, "energy_above_hull_meV_per_atom": 97, "cohesive_energy_eV_per_atom": 2.66, "band_gap_eV": 2.21, "gap_is_direct": true, "least_direct_gap_eV": 2.21, "density_g_per_cm3": 6.0, "volume_Å3_per_atom": 35.98, "magnetic_order": "none", "formation_energy_with_spin_orbit_eV_per_atom": -1.088, "band_gap_with_spin_orbit_eV": 1.68, "least_direct_gap_with_spin_orbit_eV": 1.68, "dimensions_of_bonding": 2, "is_polar": false, "nearest_neighbours_Å": {"Pb–Br": 2.84, "Hg–Hg": 3.31, "Cs–Br": 3.63}, "neighbours": {"Cs": "8 Br at 3.63 to 4.10 Å and 4 Hg (2 at 3.77 and 2 at 3.82 Å)", "Pb": "7 Br at 2.84 to 3.46 Å", "Hg": "1 Hg at 3.31 Å and 4 Cs (2 at 3.77 and 2 at 3.82 Å)", "Br1": "1 Pb at 2.84 Å and 4 Cs (1 at 3.95, 2 at 4.09 and 1 at 4.10 Å)", "Br2": "3 Pb (1 at 2.94, 1 at 3.16 and 1 at 3.46 Å) and 2 Cs at 3.63 and 3.74 Å"}, "shortest_distances_of_other_pairs_Å": {"Pb–Pb": 3.91}, "lowest_mixture_of_other_formulas": [{"formula": "CsPbBr3", "space_group": "Pnma", "share_of_atoms": 0.833, "formation_energy_eV_per_atom": -1.491, "structure_is_from": "the Materials Project"}, {"formula": "Hg", "share_of_atoms": 0.167}], "energy_above_that_mixture_meV_per_atom": 97}, "structure": {"cell": {"a": 9.002, "b": 8.047, "c": 12.092, "beta": 99.62}, "sites": [["Cs", "4i", 0.1766, 0, 0.8104], ["Pb", "4i", 0.3122, 0, 0.3924], ["Hg", "4g", 0, 0.2946, 0], ["Br", "4i", 0.2518, 0, 0.1545], ["Br", "8j", 0.0878, 0.2688, 0.3654]], "relaxed_in": "r²SCAN+rVV10", "before_relaxation": {"source": "a calculated one from the Alexandria database", "space_group": "C2/m", "cell": {"a": 8.802, "b": 8.257, "c": 14.073, "beta": 97.73}, "sites": [["Cs", "4i", 0.1806, 0, 0.7784], ["Pb", "4i", 0.3196, 0, 0.387], ["Hg", "4g", 0, 0.2781, 0], ["Br", "4i", 0.2682, 0, 0.1842], ["Br", "8j", 0.0895, 0.2647, 0.3776]]}}, "notes_on_the_results": {"notes": ["DFT reaches this structure both by itself and after a learned potential has taken the relaxation's first steps. No distortion of lower symmetry was looked for, except any that an order of spins or orbitals brings, so the crystal may be unstable against one.", "Through its 7 Br, Pb shares a face with 1 Pb, edges with 2 Pb, and corners with 4 Pb. That count leaves out Cs and Hg.", "The strongest bonds, judged by their lengths, form layers, and the shortest contact between those is Pb–Br at 3.46 Å.", "No moments survive from a start with parallel spins.", "The band gap is direct, at the zone-boundary point k = (1, 0, −0.5). Here k is in the reciprocal axes of the conventional cell."]}, "run_times": {"relaxation_and_ground_state": ["The learned potential PET-MAD, first guess at the structure, which DFT may not use (12 atoms): 10 s on 4 vCPUs (Intel Xeon).", "r²SCAN+rVV10 single point, 3 runs (12 atoms): from 13 s (16 k-points) to 31 s (24 k-points, spin-polarised) on 4 vCPUs (Intel Xeon), summing to 69 s.", "r²SCAN+rVV10 relaxation, 5 runs (12 atoms): from 6 s (24 k-points, 2 steps) to 15 s (96 k-points, 2 steps) on 16 vCPUs (Intel Xeon), summing to 56 s.", "r²SCAN+rVV10 single point with band energies (12 atoms, 24 k-points, bands at 52 k-points): 11 s on 16 vCPUs (Intel Xeon).", "r²SCAN+rVV10 single point with band energies (12 atoms, 24 k-points, bands at 11 k-points): 13 s on 4 vCPUs (Intel Xeon).", "r²SCAN+rVV10+SOC single point with band energies, 2 runs (12 atoms, 16 k-points): 10 s (bands at 11 k-points) and 17 s (with a search for the band edges over many further k-points) on 16 vCPUs (Intel Xeon).", "Together these used 31 vCPU-minutes."]}}